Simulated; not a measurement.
{"formula": "Ba2Fe3O8", "space_group": "P-1", "property": "lattice thermal conductivity", "of": {"temperature_K": 600}, "method": {"name": "the phonons' Boltzmann equation with three-phonon, four-phonon and isotope scattering but none by spins, and wave-like tunnelling between branches, on forces from r²SCAN+U", "program": "The DFT code, phono3py 4.13 and FourPhonon 1.3, with our own scripts for the force constants", "known_error": "In our test of r²SCAN near 300 K on 7 crystals with such strongly damped phonons, it was typically a factor of 1.4 from the measured value, and mostly too low. None of those was a metal or a magnet, or held hydrogen."}, "notes": ["The crystal is taken as perfectly ordered, and any mixing of its elements on one kind of site, as in a solid solution, would usually lower the conductivity, and greatly if their masses differ widely.", "The conductivity is a mean over directions, for the perfect lattice as it is at 0 K, whether or not that survives to this temperature.", "The force constants were fitted to the forces in 70 randomly displaced supercells, with Born charges found by perturbation theory with PBEsol+U, on the crystal as relaxed in that, with a U of 3.5 eV on Fe.", "The forces are those of the antiferromagnetic state that was calculated, at 0 K. Heat that the spins carry is left out, and so is their scattering of phonons. That scattering would lower the lattice's part, above all where the spins are disordered. In our test at 300 K, MnF₂, MnO and MnTe, and NiO and Fe₂O₃ with a U, came out at 0.7 to 1.4 times their measured conductivities, but Cr₂O₃ at 3.4 times.", "The strongest bonds set the cubic forces' share, which says little of a loosely held atom.", "The carriers' medians are weighted by the heat that each mode carries, and that of the free path needn't be the product of the other two. These medians follow whichever modes still carry the heat, so more scattering can raise them.", "The carriers' speed along a direction is only its part that way, and the figures that name no direction are of the mean.", "Branches are counted from the lowest at each wavevector.", "The phonons' mesh has 729 wavevectors, and a listed mode's share of the heat is that of all its equivalent wavevectors together. The modes nearest Γ also stand for the longer waves that the mesh misses, so their shares, and those of the lowest frequencies, depend on the mesh.", "Tunnelling between branches is in the conductivity, and is left out of the shares of the heat and of the medians.", "The heat capacity and the diffusivity too are the vibrations' alone.", "Wavevectors q are in the reciprocal axes of the conventional cell.", "The remaining notes are on the crystal's structure and ground state.", "In our tests on oxides, the gap in r²SCAN with a U missed measured ones by 0.5 eV on average, and was about as often too wide as too narrow.", "r²SCAN+U can choose the wrong magnetic order, or give one to a crystal that really has none.", "With a U, an order of the d orbitals can distort a crystal far more than it really does."], "caution": "Some of these results are doubtful; see the notes after them.", "values": {"conductivity_W_per_m_K": 1.9, "conductivity_by_axis_W_per_m_K": {"a": 2.0, "b": 2.1, "c": 1.5}, "principal_conductivities_W_per_m_K": [1.3, 1.6, 2.7], "isotopically_pure_conductivity_W_per_m_K": 1.9, "conductivity_in_100_nm_grains_W_per_m_K": 1.7, "conductivity_by_axis_within_one_100_nm_grain_W_per_m_K": {"a": 1.9, "b": 1.9, "c": 1.3}, "frequency_below_which_heat_is_carried_in_100_nm_grains_cm-1": {"50%": 59, "90%": 461}, "percent_of_heat_by_the_lowest_three_branches_in_100_nm_grains": 66, "lattice_thermal_diffusivity_mm2_per_s": 0.68, "isochoric_heat_capacity_MJ_per_m3_K": 2.76, "heat_carriers": {"median_free_path_nm": 10, "median_speed_km_per_s": 2.6, "median_lifetime_ps": 3.6, "percent_of_heat_capacity_that_carries_half_the_heat": 0.77}, "heat_carriers_along_the_best_direction": {"median_speed_km_per_s": 2.1, "median_lifetime_ps": 3.6, "percent_of_heat_capacity_that_carries_half_the_heat": 0.56}, "heat_carriers_along_the_worst_direction": {"median_speed_km_per_s": 1.8, "median_lifetime_ps": 4.2, "percent_of_heat_capacity_that_carries_half_the_heat": 0.35}, "frequency_below_which_heat_is_carried_cm-1": {"50%": 54, "90%": 422}, "percent_of_heat_by_frequency_cm-1": {"0 to 100": 75, "100 to 200": 7, "200 to 300": 4, "300 to 400": 2, "400 to 500": 3, "500 to 600": 5, "over 600": 3}, "percent_of_heat_by_branch": {"1": 23, "2": 28, "3": 21, "4": 1, "5": 2, "6": 1, "7 to 39": 24}, "modes_that_carry_the_most_heat": [{"branch": 3, "at": "q = (0, 0, 1/9)", "equivalent_wavevectors": 2, "frequency_cm-1": 33, "speed_km_per_s": 4.8, "lifetime_ps": 16, "percent_of_heat": 2.7}, {"branch": 3, "at": "q = (0, 1/9, 0)", "equivalent_wavevectors": 2, "frequency_cm-1": 36, "speed_km_per_s": 5.5, "lifetime_ps": 11, "percent_of_heat": 2.4}, {"branch": 3, "at": "q = (0, 1/9, −1/9)", "equivalent_wavevectors": 2, "frequency_cm-1": 31, "speed_km_per_s": 4.5, "lifetime_ps": 13, "percent_of_heat": 2.1}, {"branch": 2, "at": "q = (0, 1/9, 0)", "equivalent_wavevectors": 2, "frequency_cm-1": 22, "speed_km_per_s": 3.6, "lifetime_ps": 19, "percent_of_heat": 1.8}, {"branch": 1, "at": "q = (0, 1/9, 0)", "equivalent_wavevectors": 2, "frequency_cm-1": 13, "speed_km_per_s": 2.3, "lifetime_ps": 36, "percent_of_heat": 1.5}, {"branch": 2, "at": "q = (0, 1/9, −1/9)", "equivalent_wavevectors": 2, "frequency_cm-1": 24, "speed_km_per_s": 3.3, "lifetime_ps": 16, "percent_of_heat": 1.4}, {"branch": 2, "at": "q = (0, 0, 1/9)", "equivalent_wavevectors": 2, "frequency_cm-1": 19, "speed_km_per_s": 3.2, "lifetime_ps": 18, "percent_of_heat": 1.4}, {"branch": 2, "at": "q = (1/9, 0, −1/9)", "equivalent_wavevectors": 2, "frequency_cm-1": 27, "speed_km_per_s": 3.7, "lifetime_ps": 11, "percent_of_heat": 1.4}], "heat_capacity_weighted_anharmonic_linewidth_percent_of_frequency": 6.7, "cubic_forces_at_classical_thermal_displacements_percent_of_harmonic": 24, "four_phonon_percent_of_heat_carrying_phonons_scattering": 14, "tunnelling_percent_of_conductivity": 27}, "structure": {"cell": {"a": 5.265, "b": 6.391, "c": 6.476, "alpha": 110.29, "beta": 112.62, "gamma": 94.62}, "sites": [["Ba", "2i", 0.2534, 0.7198, 0.4456], ["Fe", "1a", 0, 0, 0], ["Fe", "2i", 0.4206, 0.2716, 0.9681], ["O", "2i", 0.1019, 0.0242, 0.7617], ["O", "2i", 0.2507, 0.2878, 0.1844], ["O", "2i", 0.3051, 0.4718, 0.7899], ["O", "2i", 0.3613, 0.8746, 0.1546]], "relaxed_in": "r²SCAN+U (U = 2.5 eV on Fe)", "starting_structure": "a guess, made by putting other elements into a known structure and scaling its cell"}, "ground_state": {"method": "r²SCAN+U", "program": "dft", "energy_above_hull_meV_per_atom": 54, "magnetic_order": "antiferromagnetic"}, "notes_on_the_results": {"notes": ["The direction of the lowest principal value lies 24° from the normal to a and b.", "The conductivity would be 13% higher without four-phonon scattering, and unchanged in the relaxation-time approximation.", "Our own correction for the longest sound waves, which phono3py's mesh samples poorly, gives 9% of the conductivity.", "The grains' walls are taken to scatter every phonon. The conductivity in grains includes 0.51 W/(m K) of tunnelling, which was calculated again with the walls' scattering added to the modes' widths. The values by axis within one grain include tunnelling.", "Tunnelling isn't calculated again for the mean values without four-phonon scattering and with one isotope of each element, but is held at 0.51 W/(m K).", "By the fitted force constants, the lowest optical mode at Γ is 93 cm⁻¹, moving the atoms mostly along c, with 94% of its kinetic energy on Ba; and the lowest mode of the waves that double the cell, at q = (1/2, 1/2, 1/2), is 50 cm⁻¹, with 75% of its kinetic energy on Ba and 16% on O. A mode can be low because its atoms are heavy, so these shares needn't show which atom is held most loosely.", "At 600 K its phonons are strongly damped. Heat then also shifts their frequencies, which is left out, and can change the value by a third or more.", "A separate calculation of its harmonic spectrum, by frozen waves, found no imaginary mode at its own wavevectors.", "The remaining notes are on the crystal's structure and ground state.", "The crystal's relaxation began in space group C2/m with 13 atoms in the primitive cell, and didn't keep that symmetry.", "Against the structure on which the magnetic orders were first compared, the lowest one's relaxation strains the crystal by up to 8.4% and shifts atoms by up to 0.92 Å."]}, "run_times": {"this_property": ["Drawing of randomly displaced supercells: 3 s on 4 vCPUs (AMD EPYC).", "r²SCAN+U single point, 74 runs (spin-polarised): from 33 s (78 atoms, 2×2×2 k-mesh) to 3.5 min (130 atoms, 12 k-points) on 16 vCPUs (AMD EPYC), summing to 1.7 h.", "PBEsol+U single point, 3 runs (26 atoms, spin-polarised): from 8 s (30 k-points) to 26 s (126 k-points) on 16 vCPUs (AMD EPYC), summing to 45 s.", "PBEsol+U search for the lowest filling of the orbitals (26 atoms, 8 k-points, spin-polarised, light settings): 16 s on 4 vCPUs (AMD EPYC).", "PBEsol+U relaxation (26 atoms, 30 k-points, spin-polarised, 7 steps): 17 s on 16 vCPUs (AMD EPYC).", "PBEsol+U single point with band energies, 3 runs (26 atoms, 126 k-points, spin-polarised): from 32 s (bands at 15 k-points) to 56 s (bands at 112 k-points) on 16 vCPUs (AMD EPYC), summing to 2.1 min.", "PBEsol+U DFPT permittivity and Born charges with their ground state (26 atoms, 72 k-points, further k-points of its own for the field's response, spin-polarised): 2.8 min on 16 vCPUs (AMD EPYC).", "phono3py and FourPhonon, phonon Boltzmann transport with three-phonon scattering and randomly sampled four-phonon processes, after a fit of force constants to given forces (13 atoms, 729 three-phonon q-points): 8.8 min on 16 vCPUs (AMD EPYC).", "Together these used 31 vCPU-hours."]}}